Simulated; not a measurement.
{"formula": "CaLa2S4", "space_group": "I-42d", "property": "relaxed structure and formation energy", "method": {"name": "r²SCAN", "program": "dft", "known_error": "On compounds other than oxides and halides in our tests, it missed measured formation enthalpies by 0.06 eV per atom and volumes by 1.6% on average. Its competing phases and elements may have used any of our builds. Put on one zero, their energies agreed within 0.13 meV per atom in nine of ten, but about one magnetic run in fifty ended in another state."}, "notes": ["A learned potential took the relaxation's first steps, and DFT finished it. No distortion of lower symmetry was looked for, except any that an order of spins or orbitals brings, so the crystal may be unstable against one.", "The hull is built from a list of measured and predicted phases of these elements, in the same method. Most of those were relaxed by a learned potential and then loosely by DFT, which in a few left the potential's cell as it was.", "The formation energy is relative to fcc Ca, double hcp La and orthorhombic S₈.", "The relaxed crystal is itself among the listed phases, one from the Materials Project.", "The gap in r²SCAN is typically 20 to 30% too narrow, by our tests."], "values": {"formation_energy_eV_per_atom": -2.487, "energy_above_hull_meV_per_atom": 14, "cohesive_energy_eV_per_atom": 5.6, "band_gap_eV": 2.54, "gap_is_direct": false, "least_direct_gap_eV": 2.59, "density_g_per_cm3": 4.49, "volume_Å3_per_atom": 23.58, "magnetic_order": "none", "dimensions_of_bonding": 3, "is_polar": false, "nearest_neighbours_Å": {"Ca–S": 2.88, "La–S": 2.9}, "neighbours": {"Ca": "8 S (4 at 2.88 and 4 at 3.15 Å)", "La": "8 S at 2.90 to 3.18 Å", "S": "2 Ca at 2.88 and 3.15 Å and 4 La at 2.90 to 3.18 Å"}, "lowest_mixture_of_other_formulas": [{"formula": "La2S3", "space_group": "Pnma", "share_of_atoms": 0.714, "formation_energy_eV_per_atom": -2.517, "structure_is_from": "the Materials Project"}, {"formula": "CaS", "space_group": "Fm-3m", "share_of_atoms": 0.286, "formation_energy_eV_per_atom": -2.461, "structure_is_from": "the Materials Project"}], "energy_above_that_mixture_meV_per_atom": 14}, "measured": ["Measured on CaLa2S4 (Th3P4 type, I-43d): band gap 2.7 eV (powder).", "Measured on CaLa2S4 (I-43d): density 4.524 g/cm³.", "Measured on CaLa2S4 (Th3P4 type, I-43d): density 4.52 g/cm³ (X-ray)."], "structure": {"cell": {"a": 8.686, "c": 8.749}, "sites": [["Ca", "4a", 0, 0, 0], ["La", "8d", 0.3689, 0.25, 0.125], ["S", "16e", 0.0721, 0.181, 0.3041]], "relaxed_in": "r²SCAN", "before_relaxation": {"source": "a calculated one from the Materials Project", "space_group": "I-42d", "cell": {"a": 8.682, "c": 8.742}, "sites": [["Ca", "4a", 0, 0, 0], ["La", "8d", 0.3693, 0.25, 0.125], ["S", "16e", 0.0719, 0.1805, 0.3043]]}}, "notes_on_the_results": {"notes": ["Through its 8 S, Ca shares faces with 8 La, edges with 4 Ca, and corners with 8 La. Through its 8 S, La shares faces with 4 Ca and 4 La, edges with 4 La, and corners with 4 Ca and 4 La.", "Learned potentials relaxed some other structures of this formula and put them higher, and DFT didn't calculate them. The nearest is in space group Pnma, and is estimated to lie about 65 meV per atom higher.", "No moments survive from a start with parallel spins.", "The band gap is indirect, from the zone-boundary point k = (0, 0, 1) to Γ. The least direct gap lies at Γ. Here k is in the reciprocal axes of the conventional cell."]}, "run_times": {"relaxation_and_ground_state": ["The learned potential PET-MAD, first guess at the structure, which DFT may not use (14 atoms): 10 s on 4 vCPUs (AMD EPYC).", "r²SCAN single point, 2 runs (14 atoms): 9 s (3×3×3 k-mesh, spin-polarised) and 26 s (5×5×5 k-mesh) on 4 vCPUs (Intel Xeon).", "r²SCAN relaxation (14 atoms, 3×3×3 k-mesh, 5 steps): 15 s on 4 vCPUs (Intel Xeon 6975P-C).", "r²SCAN single point with band energies, 2 runs (14 atoms, 3×3×3 k-mesh): 12 s (bands at 6 k-points) and 34 s (bands at 38 k-points) on 4 vCPUs (AMD EPYC).", "Together these used 7.1 vCPU-minutes."]}}